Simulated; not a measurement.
{"formula": "Fe2CoGaN", "space_group": "P4/mmm", "property": "magnetic ground state among collinear orders", "method": {"name": "r²SCAN", "program": "dft", "known_error": "On metals of V to Ni other than oxides and halides in our tests, it told rightly whether a magnet has a net moment or is an antiferromagnet in 82 of 96, made strong magnets' net moments 14% too large on average, and gave moments to 13 of 22 that have no magnetic order. Its competing phases and elements may have used any of our builds. Put on one zero, their energies agreed within 0.13 meV per atom in nine of ten, but about one magnetic run in fifty ended in another state."}, "notes": ["The moments are spins alone, and a site's is that within a sphere whose radius is about 0.4 of its atom's shortest bond.", "Moments that are too large can reverse the polarisation's sign, as they do in iron.", "In our tests r²SCAN made most magnetic metals' net moments too large, a few by over half. A weak moment can be several times too large, and even a large one may not be real."], "caution": "Some of these results are doubtful; see the notes after them.", "structure": {"cell": {"a": 3.765, "c": 3.793}, "sites": [["Fe", "2e", 0, 0.5, 0.5], ["Co", "1a", 0, 0, 0], ["Ga", "1c", 0.5, 0.5, 0], ["N", "1b", 0, 0, 0.5]], "relaxed_in": "r²SCAN", "starting_structure": "a calculated one from the Alexandria database"}, "values": {"magnetic_order": "ferromagnetic", "kind_of_order_is_decided_in_this_method": true, "net_moment_μB_per_formula_unit": 5.41, "magnetisation_T": 1.17, "site_moments_μB": {"Fe": 2.09, "Co": 1.13, "Ga": -0.14, "N": 0.07}, "spin_polarisation_at_fermi_level_percent": -64, "list_of_orders": [{"order": "parallel spins", "energy_meV_per_magnetic_atom": 0}, {"order": "spins opposed in half of the Fe–Fe pairs at 2.66 Å, all of the bridged Fe–Fe pairs at 3.76 Å and all of the Fe–Fe pairs at 3.79 Å (no moment on Co)", "energy_meV_per_magnetic_atom": 28}, {"order": "spins opposed in half of the Fe–Fe pairs at 2.66 Å, all of the bridged Fe–Fe pairs at 3.76 Å and none of the Fe–Fe pairs at 3.79 Å (no moment on Co)", "energy_meV_per_magnetic_atom": 37}]}, "ground_state": {"method": "r²SCAN", "program": "dft", "energy_above_hull_meV_per_atom": 282}, "notes_on_the_results": {"notes": ["By their coarse meshes of k-points, the list's energies can be several meV off.", "The polarisation is averaged over about 0.1 eV, and is negative since it favours the minority spin.", "The pairs that N bridges at over 140° are Fe–N–Fe at 3.77 Å (180°); and Co–N–Co at 3.79 Å (180°).", "This is the lowest state found from 17 collinear starts. The list's distances and energies, per Fe or Co atom, are from rougher runs with fewer k-points, on the structure relaxed from parallel spins. With the two compared states relaxed and with the full k-points, the best other state lies 6.3 meV per Fe or Co atom higher. The list leaves out further states, from +37 up.", "The best other state, which lay at +28 meV per Fe or Co atom in the rougher runs, has relaxed into a structure that differs from the ground state's by a strain of up to 4.0%. A start with parallel spins that is relaxed from there reaches no clearly lower form."]}}